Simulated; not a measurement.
{"material": "RuGa on GaAs(001)", "family": "metallic compounds on III–V and II–VI semiconductors", "design": {"semiconductor": "GaAs", "face": "(001)", "contact": "RuGa"}, "name": "RuGa on GaAs(001)", "semiconductor": "GaAs", "semiconductor_face": "(001)", "contact": "RuGa", "contact_structure": "relaxed from COD 1523920", "contact_space_group": "Pm-3m", "spin": "none, so any magnetic order is left out", "terminating_element": null, "segregated_element": null, "method": "Periodic cells of alternating semiconductor and contact, each with two interfaces and its own orientation of the contact, which takes the strain. The learned potential PET-MAD chose each cell's endings and arrangement. Our DFT code then relaxed all but the semiconductor's middle in r²SCAN (PAW, 480 eV). A barrier joins r²SCAN's Fermi level to the bulk's HSE06 band edges through the electrostatic potential in that middle, with spin–orbit coupling in the valence edge. It and the interface energy are means of the cell's two interfaces. The interface energy is against the bulk semiconductor and the strained contact, whose strain energy is the learned potential's, at the chemical potentials given, which are in the middle of any range that is left free, and against the pure element for any added atoms. That with no reservoir has each cell at the potentials that favour it least, of those that the two crystals allow. A relaxation has settled once its forces are under 0.12 eV/Å and the next step promises under 0.03 eV, or once they are under 0.35 eV/Å and two steps have gained under 0.03 eV.", "check_against_measurements": {"summary": "This method failed its comparison with measurements on such contacts. Against 47 published barriers of cleanly laid contacts on III–V crystals, nearly all pure metals and two on an antimony-covered face, it was 0.30 eV off (root mean square), and 0.19 eV too low on average. The difference between two contacts on one crystal was 0.22 eV off, which is worse than the 0.17 eV of predicting none, though the difference between two semiconductors under one metal did beat that. These compounds, the ordered alloys and interface energies are unchecked. So these values are this method's, and aren't known to be a real contact's.", "properties": {}}, "notes": ["arsenic's chemical potential is against its layers as r²SCAN relaxed them, which lie much further apart than in grey arsenic", "every interface is clean and at 0 K; the search lets the outer 3 to 4 Å of each crystal mix, which for a reactive metal can take up most or all of the contact, as that may be only 11 Å thick", "the search is short and can miss the lowest arrangement, and the barriers have no image lowering or band bending", "the k-mesh is shifted to leave out the zone's centre, so states at a band's very edge aren't sampled; a negative barrier means that the Fermi level lies in the band, and its size is rough", "VASP supplied the band edges' small steps from the k-mesh to the true extrema, and the spin–orbit shift"], "electron_barrier_eV": 0.74, "hole_barrier_eV": 0.48, "hse06_band_gap_eV": 1.23, "interface_energy_J_per_m2": 0.94, "interface_energy_with_no_reservoir_J_per_m2": 1.2, "values_are": "means over the cells", "cells_without_a_result": 0, "barrier_standard_error_eV": 0.08, "barrier_standard_error_is": "from these cells' scatter", "chemical_potentials_against_the_elements_eV": {"Ga": -0.32, "As": -0.58, "Ru": -0.32}, "cells": [{"contact_face": "(110)", "contact_strains_percent": [0.3, -5.4], "area_angstrom2": 96.5, "formula": "As49Ga105Ru56", "electron_barrier_eV": 0.92, "hole_barrier_eV": 0.31, "interface_energy_J_per_m2": 0.67, "rough_electron_barriers_at_the_semiconductors_upper_and_lower_faces_from_the_field_in_its_middle_eV": [1.1, 0.74], "k_mesh": [4, 2, 1], "largest_force_eV_per_angstrom": 0.088, "relaxation_settled": true, "thickest_mixed_layer_angstrom": 0.0, "contact_atoms": 112, "contact_atoms_over_3.6_angstrom_from_the_semiconductors": 82, "structure_from_the_learned_potential": {"lattice_angstrom": [[8.019, 0.0, 0.0], [0.0, 12.029, 0.0], [-0.004, 3.012, 38.794]], "species": ["Ga", "Ga", "Ga", "Ga", "Ga", "Ga", "Ru", "Ru", "Ru", "Ru", "Ga", "Ga", "Ru", "Ru", "Ru", "Ru", "Ru", "Ru", "Ru", "Ru", "Ga", "Ga", "Ga", "Ga", "Ga", "Ga", "Ga", "Ga", "Ru", "Ru", "Ru", "Ru", "As", "As", "As", "As", "As", "As", "Ga", "Ga", "Ga", "Ga", "Ga", "Ga", "As", "As", "As", "As", "As", "As", "Ga", "Ga", "Ga", "Ga", "Ga", "Ga", "As", "As", "As", "As", "As", "As", "Ga", "Ga", "Ga", "Ga", "Ga", "Ga", "As", "As", "As", "As", "As", "As", "Ga", "Ga", "Ga", "Ga", "Ga", "Ga", "As", "As", "As", "As", "As", "As", "Ga", "Ga", "Ga", "Ga", "Ga", "Ga", "As", "As", "As", "As", "As", "As", "Ga", "Ga", "Ga", "Ga", "Ga", "Ga", "As", "As", "As", "As", "As", "As", "Ga", "Ga", "Ga", "Ga", "Ga", "Ga", "As", "As", "As", "As", "As", "As", "Ga", "Ga", "Ga", "Ga", "Ga", "Ga", "Ga", "As", "Ru", "Ru", "Ru", "Ru", "Ga", "Ga", "Ru", "Ru", "Ga", "Ga", "Ga", "Ga", "Ru", "Ru", "Ga", "Ga", "Ga", "Ru", "Ru", "Ru", "Ru", "Ga", "Ru", "Ru", "Ru", "Ru", "Ga", "Ga", "Ga", "Ga", "Ga", "Ga", "Ru", "Ga", "Ru", "Ga", "Ru", "Ga", "Ru", "Ga", "Ru", "Ga", "Ru", "Ga", "Ru", "Ga", "Ru", "Ga", "Ru", "Ga", "Ru", "Ga", "Ru", "Ga", "Ru", "Ga", "Ru", "Ga", "Ru", "Ga", "Ru", "Ga", "Ru", "Ga", "Ru", "Ga", "Ru", "Ga", "Ru", "Ga", "Ru", "Ga", "Ru", "Ga", "Ru", "Ga", "Ru", "Ga", "Ru", "Ga"], "cartesian_positions_angstrom": [[4.009, 12.016, -15.812], [8.018, 12.017, -15.811], [-0.001, 2.998, -15.732], [4.009, 2.998, -15.732], [8.018, 9.012, -15.742], [4.008, 9.012, -15.742], [6.014, 10.521, -15.768], [2.004, 10.52, -15.768], [6.014, 1.485, -15.757], [2.005, 1.485, -15.757], [4.008, 6.007, -15.656], [-0.002, 6.007, -15.655], [2.003, 7.501, -15.624], [6.014, 4.511, -15.617], [6.013, 7.501, -15.623], [2.004, 4.511, -15.616], [8.019, 1.486, -13.622], [4.012, 1.486, -13.622], [0.003, 10.523, -13.629], [4.011, 10.523, -13.629], [6.015, 9.026, -13.611], [2.006, 9.024, -13.61], [2.005, 2.986, -13.604], [6.014, 2.988, -13.603], [2.005, 6.008, -13.533], [6.015, 6.007, -13.533], [2.004, 12.02, -13.444], [6.014, 12.017, -13.444], [4.009, 4.461, -13.123], [8.02, 7.553, -13.125], [4.011, 7.553, -13.125], [0.001, 4.461, -13.123], [4.01, 2.521, -11.458], [4.008, 9.491, -11.46], [0.0, 2.522, -11.457], [-0.002, 9.491, -11.46], [4.011, 6.007, -11.248], [0.001, 6.007, -11.248], [6.015, 2.168, -10.005], [6.012, 9.852, -10.008], [2.003, 9.851, -10.008], [2.005, 2.168, -10.005], [6.015, 6.01, -9.785], [2.005, 6.01, -9.785], [6.016, 12.022, -8.743], [2.007, 12.022, -8.743], [6.017, 4.008, -8.404], [2.006, 8.011, -8.405], [2.007, 4.008, -8.404], [6.016, 8.012, -8.405], [0.002, -0.002, -7.246], [4.011, -0.002, -7.246], [0.002, 3.994, -7.016], [0.002, 8.031, -7.017], [4.011, 8.031, -7.017], [4.012, 3.994, -7.016], [4.01, 1.949, -5.694], [4.01, 6.012, -5.636], [4.01, 10.075, -5.694], [8.02, 1.949, -5.694], [8.02, 6.012, -5.636], [8.02, 10.075, -5.694], [6.015, 10.024, -4.253], [6.015, 2.005, -4.253], [6.015, 6.015, -4.253], [2.005, 10.024, -4.253], [2.005, 2.005, -4.253], [2.005, 6.015, -4.253], [6.015, 0.0, -2.835], [6.015, 4.01, -2.835], [6.015, 8.019, -2.835], [2.005, 12.029, -2.835], [2.005, 4.01, -2.835], [2.005, 8.019, -2.835], [0.0, 8.019, -1.418], [0.0, 0.0, -1.418], [0.0, 4.01, -1.418], [4.01, 8.019, -1.418], [4.01, 0.0, -1.418], [4.01, 4.01, -1.418], [0.0, 10.024, 0.0], [0.0, 2.005, 0.0], [0.0, 6.015, 0.0], [4.01, 10.024, 0.0], [4.01, 2.005, 0.0], [4.01, 6.015, 0.0], [2.005, 6.015, 1.418], [2.005, 10.024, 1.418], [2.005, 2.005, 1.418], [6.015, 6.015, 1.418], [6.015, 10.024, 1.418], [6.015, 2.005, 1.418], [2.005, 8.019, 2.835], [2.005, 12.029, 2.835], [2.005, 4.01, 2.835], [6.015, 8.019, 2.835], [6.015, 12.029, 2.835], [6.015, 4.01, 2.835], [4.01, 4.01, 4.253], [4.01, 8.019, 4.253], [4.01, 0.0, 4.253], [8.019, 4.01, 4.253], [8.019, 8.019, 4.253], [8.019, 0.0, 4.253], [4.01, 6.014, 5.753], [4.009, 10.028, 5.623], [4.008, 1.999, 5.622], [8.019, 6.015, 5.76], [8.018, 10.028, 5.625], [8.018, 1.999, 5.625], [2.006, 1.981, 7.024], [6.01, 1.982, 7.023], [2.006, 10.051, 7.024], [6.011, 10.051, 7.024], [2.005, 6.016, 7.248], [6.015, 6.017, 7.25], [6.01, 12.03, 8.438], [1.998, 12.03, 8.439], [6.002, 3.838, 8.584], [2.004, 8.192, 8.586], [2.002, 3.838, 8.584], [6.006, 8.193, 8.587], [4.004, 12.029, 9.933], [8.013, 12.029, 9.937], [8.01, 3.134, 10.002], [8.012, 8.899, 10.005], [4.003, 8.856, 10.011], [4.001, 3.179, 10.01], [3.995, 6.018, 10.366], [8.015, 6.014, 10.357], [4.002, 10.493, 11.988], [3.999, 1.535, 11.985], [8.009, 10.496, 12.0], [8.012, 1.533, 11.996], [1.999, 12.025, 12.154], [6.002, 12.028, 12.153], [8.011, 7.504, 12.209], [8.008, 4.524, 12.205], [1.99, 9.025, 12.232], [6.011, 9.022, 12.233], [1.99, 3.007, 12.227], [6.01, 3.003, 12.226], [4.001, 7.534, 12.268], [4.003, 4.496, 12.263], [5.982, 6.017, 12.376], [2.019, 6.015, 12.379], [4.002, 12.024, 14.296], [1.999, 1.487, 14.325], [2.0, 10.536, 14.334], [6.006, 10.536, 14.334], [6.005, 1.487, 14.326], [8.012, 12.024, 14.304], [6.019, 7.535, 14.441], [1.986, 7.535, 14.442], [6.018, 4.495, 14.432], [1.985, 4.494, 14.433], [4.003, 9.04, 14.404], [4.002, 2.986, 14.392], [8.012, 9.054, 14.416], [8.012, 2.971, 14.405], [8.012, 6.017, 14.452], [4.002, 6.018, 14.47], [4.002, 4.503, 16.576], [6.009, 2.987, 16.554], [8.012, 4.505, 16.582], [1.997, 2.987, 16.554], [4.003, 7.529, 16.595], [6.007, 6.019, 16.593], [8.012, 7.527, 16.602], [1.998, 6.02, 16.594], [4.003, 10.529, 16.534], [6.009, 9.036, 16.58], [8.012, 10.533, 16.539], [1.997, 9.036, 16.58], [4.003, 1.489, 16.514], [6.006, 12.02, 16.526], [8.012, 1.485, 16.519], [2.0, 12.02, 16.526], [1.998, 4.509, 18.73], [4.003, 2.992, 18.703], [6.007, 4.509, 18.73], [8.012, 2.992, 18.705], [1.998, 7.524, 18.772], [4.003, 6.026, 18.748], [6.007, 7.524, 18.772], [8.012, 6.026, 18.751], [1.998, 10.522, 18.742], [4.003, 9.029, 18.76], [6.007, 10.522, 18.742], [8.012, 9.028, 18.762], [1.998, 1.489, 18.699], [4.003, 12.012, 18.714], [6.007, 1.489, 18.699], [8.012, 12.011, 18.72], [8.014, 4.506, 20.869], [1.999, 2.997, 20.871], [4.004, 4.506, 20.869], [6.009, 2.998, 20.871], [8.012, 7.518, 20.963], [1.999, 6.018, 20.922], [4.003, 7.518, 20.963], [6.008, 6.018, 20.922], [8.012, 10.52, 20.951], [1.998, 9.021, 20.943], [4.003, 10.52, 20.95], [6.008, 9.022, 20.942], [8.013, 1.496, 20.855], [1.999, 12.016, 20.903], [4.004, 1.495, 20.854], [6.008, 12.016, 20.903]]}, "structure_relaxed_in_r2scan": {"lattice_angstrom": [[8.019, 0.0, 0.0], [0.0, 12.029, 0.0], [-0.007, 3.008, 38.768]], "species": ["Ga", "Ga", "Ga", "Ga", "Ga", "Ga", "Ru", "Ru", "Ru", "Ru", "Ga", "Ga", "Ru", "Ru", "Ru", "Ru", "Ru", "Ru", "Ru", "Ru", "Ga", "Ga", "Ga", "Ga", "Ga", "Ga", "Ga", "Ga", "Ru", "Ru", "Ru", "Ru", "As", "As", "As", "As", "As", "As", "Ga", "Ga", "Ga", "Ga", "Ga", "Ga", "As", "As", "As", "As", "As", "As", "Ga", "Ga", "Ga", "Ga", "Ga", "Ga", "As", "As", "As", "As", "As", "As", "Ga", "Ga", "Ga", "Ga", "Ga", "Ga", "As", "As", "As", "As", "As", "As", "Ga", "Ga", "Ga", "Ga", "Ga", "Ga", "As", "As", "As", "As", "As", "As", "Ga", "Ga", "Ga", "Ga", "Ga", "Ga", "As", "As", "As", "As", "As", "As", "Ga", "Ga", "Ga", "Ga", "Ga", "Ga", "As", "As", "As", "As", "As", "As", "Ga", "Ga", "Ga", "Ga", "Ga", "Ga", "As", "As", "As", "As", "As", "As", "Ga", "Ga", "Ga", "Ga", "Ga", "Ga", "Ga", "As", "Ru", "Ru", "Ru", "Ru", "Ga", "Ga", "Ru", "Ru", "Ga", "Ga", "Ga", "Ga", "Ru", "Ru", "Ga", "Ga", "Ga", "Ru", "Ru", "Ru", "Ru", "Ga", "Ru", "Ru", "Ru", "Ru", "Ga", "Ga", "Ga", "Ga", "Ga", "Ga", "Ru", "Ga", "Ru", "Ga", "Ru", "Ga", "Ru", "Ga", "Ru", "Ga", "Ru", "Ga", "Ru", "Ga", "Ru", "Ga", "Ru", "Ga", "Ru", "Ga", "Ru", "Ga", "Ru", "Ga", "Ru", "Ga", "Ru", "Ga", "Ru", "Ga", "Ru", "Ga", "Ru", "Ga", "Ru", "Ga", "Ru", "Ga", "Ru", "Ga", "Ru", "Ga", "Ru", "Ga", "Ru", "Ga", "Ru", "Ga"], "cartesian_positions_angstrom": [[4.01, 12.019, -15.788], [8.019, 12.02, -15.791], [-0.0, 3.0, -15.717], [4.01, 3.001, -15.714], [8.02, 9.015, -15.721], [4.01, 9.014, -15.718], [6.014, 10.522, -15.77], [2.005, 10.522, -15.77], [6.014, 1.49, -15.772], [2.005, 1.49, -15.772], [4.01, 6.011, -15.634], [-0.0, 6.01, -15.635], [2.004, 7.496, -15.636], [6.016, 4.521, -15.633], [6.015, 7.496, -15.636], [2.004, 4.521, -15.634], [8.02, 1.493, -13.625], [4.009, 1.492, -13.624], [-0.001, 10.522, -13.627], [4.01, 10.516, -13.623], [6.016, 9.009, -13.635], [2.003, 9.01, -13.636], [2.004, 3.005, -13.635], [6.015, 3.004, -13.635], [2.005, 6.009, -13.541], [6.015, 6.009, -13.541], [2.006, 12.018, -13.432], [6.013, 12.019, -13.432], [4.01, 4.46, -13.122], [8.02, 7.554, -13.12], [4.01, 7.552, -13.12], [-0.0, 4.462, -13.119], [4.01, 2.545, -11.449], [4.009, 9.468, -11.447], [-0.0, 2.545, -11.449], [-0.0, 9.474, -11.452], [4.01, 6.006, -11.229], [0.0, 6.009, -11.228], [6.014, 2.153, -10.012], [6.014, 9.866, -10.014], [2.004, 9.866, -10.014], [2.005, 2.153, -10.012], [6.015, 6.01, -9.796], [2.005, 6.01, -9.796], [6.015, 12.025, -8.733], [2.005, 12.025, -8.733], [6.015, 4.005, -8.415], [2.005, 8.016, -8.415], [2.005, 4.005, -8.415], [6.015, 8.016, -8.415], [0.0, -0.002, -7.235], [4.01, -0.003, -7.235], [0.001, 3.995, -7.02], [0.0, 8.029, -7.02], [4.01, 8.029, -7.021], [4.01, 3.995, -7.021], [4.01, 1.952, -5.692], [4.01, 6.013, -5.64], [4.01, 10.073, -5.692], [8.019, 1.952, -5.692], [8.02, 6.013, -5.64], [8.02, 10.073, -5.692], [6.015, 10.024, -4.253], [6.015, 2.005, -4.253], [6.015, 6.015, -4.253], [2.005, 10.024, -4.253], [2.005, 2.005, -4.253], [2.005, 6.015, -4.253], [6.015, 0.0, -2.835], [6.015, 4.01, -2.835], [6.015, 8.019, -2.835], [2.005, 12.029, -2.835], [2.005, 4.01, -2.835], [2.005, 8.019, -2.835], [0.0, 8.019, -1.418], [0.0, 0.0, -1.418], [0.0, 4.01, -1.418], [4.01, 8.019, -1.418], [4.01, 0.0, -1.418], [4.01, 4.01, -1.418], [0.0, 10.024, 0.0], [0.0, 2.005, 0.0], [0.0, 6.015, 0.0], [4.01, 10.024, 0.0], [4.01, 2.005, 0.0], [4.01, 6.015, 0.0], [2.005, 6.015, 1.418], [2.005, 10.024, 1.418], [2.005, 2.005, 1.418], [6.015, 6.015, 1.418], [6.015, 10.024, 1.418], [6.015, 2.005, 1.418], [2.005, 8.019, 2.835], [2.005, 12.029, 2.835], [2.005, 4.01, 2.835], [6.015, 8.019, 2.835], [6.015, 12.029, 2.835], [6.015, 4.01, 2.835], [4.01, 4.01, 4.253], [4.01, 8.019, 4.253], [4.01, 0.0, 4.253], [8.019, 4.01, 4.253], [8.019, 8.019, 4.253], [8.019, 0.0, 4.253], [4.008, 6.015, 5.75], [4.008, 10.033, 5.627], [4.008, 1.996, 5.627], [8.018, 6.015, 5.742], [8.017, 10.031, 5.63], [8.017, 1.998, 5.63], [2.006, 1.972, 7.021], [6.008, 1.972, 7.022], [2.006, 10.06, 7.021], [6.009, 10.06, 7.021], [1.994, 6.016, 7.224], [6.021, 6.016, 7.225], [6.012, 12.03, 8.467], [1.999, 12.03, 8.467], [6.012, 3.852, 8.562], [1.999, 8.18, 8.563], [1.998, 3.852, 8.562], [6.012, 8.179, 8.564], [4.005, 12.027, 9.953], [8.014, 12.027, 9.964], [8.014, 3.188, 10.007], [8.014, 8.845, 10.005], [4.004, 8.791, 10.008], [4.004, 3.246, 10.01], [4.002, 6.02, 10.412], [8.016, 6.014, 10.419], [4.004, 10.476, 11.976], [4.001, 1.558, 11.974], [8.011, 10.485, 12.0], [8.014, 1.544, 11.995], [2.01, 12.023, 12.179], [5.995, 12.026, 12.179], [8.013, 7.517, 12.26], [8.011, 4.514, 12.262], [1.992, 9.03, 12.251], [6.013, 9.027, 12.252], [1.991, 3.004, 12.253], [6.014, 3.001, 12.252], [4.002, 7.546, 12.325], [4.004, 4.489, 12.322], [5.988, 6.02, 12.396], [2.017, 6.018, 12.396], [4.003, 12.025, 14.272], [1.999, 1.483, 14.356], [2.0, 10.538, 14.362], [6.005, 10.538, 14.362], [6.006, 1.483, 14.356], [8.012, 12.024, 14.284], [6.018, 7.538, 14.472], [1.987, 7.539, 14.472], [6.017, 4.496, 14.472], [1.988, 4.495, 14.472], [4.003, 9.051, 14.409], [4.003, 2.976, 14.404], [8.012, 9.058, 14.423], [8.012, 2.97, 14.417], [8.012, 6.018, 14.454], [4.002, 6.018, 14.472], [4.002, 4.504, 16.592], [6.011, 2.981, 16.57], [8.013, 4.509, 16.594], [1.995, 2.981, 16.57], [4.003, 7.531, 16.591], [6.006, 6.023, 16.604], [8.012, 7.526, 16.595], [1.999, 6.024, 16.604], [4.003, 10.526, 16.53], [6.011, 9.043, 16.59], [8.012, 10.541, 16.536], [1.994, 9.043, 16.59], [4.003, 1.492, 16.522], [6.002, 12.02, 16.537], [8.012, 1.479, 16.53], [2.003, 12.02, 16.537], [2.001, 4.509, 18.734], [4.003, 2.985, 18.707], [6.005, 4.509, 18.734], [8.012, 2.989, 18.701], [2.0, 7.529, 18.756], [4.003, 6.033, 18.744], [6.006, 7.529, 18.757], [8.012, 6.032, 18.745], [1.997, 10.523, 18.735], [4.003, 9.034, 18.759], [6.008, 10.523, 18.735], [8.012, 9.031, 18.751], [1.998, 1.486, 18.71], [4.003, 12.01, 18.713], [6.008, 1.486, 18.71], [8.012, 12.009, 18.721], [8.013, 4.503, 20.848], [1.999, 2.994, 20.861], [4.003, 4.504, 20.853], [6.006, 2.994, 20.861], [8.013, 7.514, 20.955], [1.998, 6.025, 20.904], [4.003, 7.516, 20.959], [6.008, 6.025, 20.904], [8.013, 10.52, 20.949], [1.999, 9.022, 20.911], [4.003, 10.524, 20.951], [6.006, 9.022, 20.911], [8.012, 1.497, 20.847], [1.996, 12.011, 20.892], [4.003, 1.491, 20.852], [6.01, 12.012, 20.892]]}}, {"contact_face": "(100)", "contact_strains_percent": [-0.3, -0.3], "area_angstrom2": 80.4, "formula": "As35Ga82Ru37", "electron_barrier_eV": 0.66, "hole_barrier_eV": 0.57, "interface_energy_J_per_m2": 1.12, "rough_electron_barriers_at_the_semiconductors_upper_and_lower_faces_from_the_field_in_its_middle_eV": [0.71, 0.6], "k_mesh": [4, 4, 1], "largest_force_eV_per_angstrom": 0.069, "relaxation_settled": true, "thickest_mixed_layer_angstrom": 0.0, "contact_atoms": 81, "contact_atoms_over_3.6_angstrom_from_the_semiconductors": 58, "structure_from_the_learned_potential": {"lattice_angstrom": [[4.01, 8.019, 0.0], [-8.019, 4.01, 0.0], [4.17, 0.623, 35.01]], "species": ["Ga", "Ga", "Ga", "Ga", "Ga", "Ga", "Ga", "Ga", "Ga", "Ru", "Ru", "Ru", "Ru", "Ru", "Ru", "Ru", "Ru", "Ru", "Ga", "Ga", "Ga", "Ga", "Ga", "Ga", "Ga", "Ga", "Ga", "Ru", "Ga", "Ga", "Ga", "Ga", "Ga", "As", "As", "As", "As", "As", "Ga", "Ga", "Ga", "Ga", "Ga", "As", "As", "As", "As", "As", "Ga", "Ga", "Ga", "Ga", "Ga", "As", "As", "As", "As", "As", "Ga", "Ga", "Ga", "Ga", "Ga", "As", "As", "As", "As", "As", "Ga", "Ga", "Ga", "Ga", "Ga", "As", "As", "As", "As", "As", "Ga", "Ga", "Ga", "Ga", "Ga", "As", "As", "As", "As", "As", "Ga", "Ga", "Ga", "Ga", "Ga", "As", "As", "As", "As", "As", "Ga", "Ga", "Ga", "Ga", "Ga", "Ga", "Ga", "Ga", "Ga", "Ga", "Ga", "Ru", "Ru", "Ru", "Ru", "Ru", "Ru", "Ru", "Ru", "Ru", "Ga", "Ga", "Ga", "Ga", "Ga", "Ga", "Ga", "Ga", "Ga", "Ru", "Ru", "Ru", "Ru", "Ru", "Ru", "Ru", "Ru", "Ru", "Ga", "Ga", "Ga", "Ga", "Ga", "Ga", "Ga", "Ga", "Ga", "Ru", "Ru", "Ru", "Ru", "Ru", "Ru", "Ru", "Ru", "Ru"], "cartesian_positions_angstrom": [[3.55, 7.915, -15.142], [0.867, 9.249, -15.13], [2.216, 5.208, -15.115], [0.886, 2.555, -15.106], [-0.494, 6.569, -15.093], [-1.809, 10.567, -15.097], [-4.467, 5.245, -15.067], [-1.815, 3.906, -15.077], [-3.145, 7.897, -15.057], [1.543, 7.227, -13.687], [-1.12, 1.889, -13.658], [0.218, 4.572, -13.625], [-6.497, 4.545, -13.6], [-3.832, 3.208, -13.591], [-3.849, 9.968, -13.579], [-1.105, 8.572, -13.551], [-5.186, 7.249, -13.462], [-2.44, 5.864, -13.362], [-3.143, 7.977, -12.248], [-4.534, 5.183, -12.242], [0.939, 9.191, -12.22], [-0.344, 6.565, -12.146], [-1.768, 3.802, -12.126], [0.786, 2.584, -12.122], [2.199, 5.3, -12.114], [3.514, 7.97, -12.102], [-1.859, 10.566, -12.111], [-1.203, 1.886, -10.564], [1.501, 5.968, -9.858], [-1.254, 6.062, -9.838], [-1.874, 10.107, -9.719], [-3.457, 2.075, -9.758], [-6.997, 5.995, -9.53], [-1.807, 3.915, -8.746], [2.128, 8.084, -8.728], [-2.064, 7.981, -8.535], [1.957, 3.988, -8.468], [-6.048, 4.079, -8.382], [0.048, 8.073, -7.188], [-3.914, 4.026, -7.162], [-4.044, 7.965, -7.083], [3.96, 7.98, -7.03], [0.012, 4.001, -7.011], [-3.99, 2.022, -5.716], [-3.982, 5.984, -5.677], [-4.023, 9.978, -5.667], [-0.026, 1.984, -5.641], [0.003, 6.062, -5.7], [2.005, 6.015, -4.253], [-2.005, 2.005, -4.253], [-2.005, 6.015, -4.253], [-2.005, 10.024, -4.253], [-6.015, 6.015, -4.253], [2.005, 8.019, -2.835], [-2.005, 4.01, -2.835], [-2.005, 8.019, -2.835], [-6.015, 4.01, -2.835], [2.005, 4.01, -2.835], [-4.01, 8.019, -1.418], [4.01, 8.019, -1.418], [0.0, 4.01, -1.418], [0.0, 8.019, -1.418], [-4.01, 4.01, -1.418], [-4.01, 10.024, 0.0], [0.0, 2.005, 0.0], [0.0, 6.015, 0.0], [-4.01, 2.005, 0.0], [-4.01, 6.015, 0.0], [-2.005, 6.015, 1.418], [-2.005, 10.024, 1.418], [-6.015, 6.015, 1.418], [2.005, 6.015, 1.418], [-2.005, 2.005, 1.418], [-2.005, 8.019, 2.835], [-6.015, 4.01, 2.835], [2.005, 4.01, 2.835], [2.005, 8.019, 2.835], [-2.005, 4.01, 2.835], [0.0, 4.01, 4.253], [0.0, 8.019, 4.253], [-4.01, 4.01, 4.253], [-4.01, 8.019, 4.253], [0.0, 0.0, 4.253], [-0.02, 6.013, 5.677], [-4.055, 1.994, 5.733], [-4.056, 5.993, 5.616], [-3.947, 10.068, 5.661], [0.044, 1.993, 5.684], [2.06, 6.058, 7.02], [-1.983, 1.946, 7.063], [-2.105, 5.974, 7.049], [-5.961, 5.958, 7.148], [-2.045, 10.167, 7.27], [-5.741, 8.089, 8.414], [-2.217, 3.896, 8.482], [-2.298, 7.967, 8.52], [2.182, 8.002, 8.587], [-6.007, 4.196, 8.865], [0.037, 4.463, 9.128], [-0.089, 7.21, 9.043], [-4.369, 4.469, 10.866], [-2.957, 7.252, 10.931], [-5.579, 8.479, 10.922], [-1.741, 3.226, 10.96], [-6.963, 5.7, 10.984], [-4.354, 11.244, 11.052], [1.114, 8.543, 11.067], [-1.652, 9.881, 11.138], [-0.31, 5.883, 11.134], [0.367, 3.795, 12.217], [-4.964, 6.475, 12.327], [-3.662, 9.215, 12.381], [-3.656, 2.541, 12.389], [-2.374, 5.226, 12.4], [-0.956, 1.207, 12.434], [-0.934, 7.873, 12.436], [1.73, 6.487, 12.49], [-6.334, 3.831, 12.547], [-5.661, 8.48, 13.912], [-1.637, 3.214, 13.919], [-2.982, 7.211, 13.928], [-0.313, 5.82, 13.928], [-4.312, 4.516, 13.953], [-6.971, 5.883, 13.938], [1.046, 8.532, 13.959], [-4.328, 11.206, 13.985], [-1.639, 9.843, 13.986], [-3.656, 9.189, 15.422], [-0.97, 7.851, 15.439], [1.693, 6.514, 15.459], [-4.978, 6.522, 15.405], [-2.307, 5.192, 15.425], [0.366, 3.848, 15.396], [-6.32, 3.852, 15.464], [-3.639, 2.514, 15.428], [-0.972, 1.188, 15.437], [-4.333, 11.198, 16.937], [-1.64, 9.849, 16.929], [1.032, 8.518, 16.937], [-5.661, 8.53, 16.927], [-2.971, 7.192, 16.928], [-0.302, 5.852, 16.936], [-6.991, 5.865, 16.927], [-4.306, 4.52, 16.928], [-1.638, 3.187, 16.924], [-3.655, 9.194, 18.416], [-0.963, 7.853, 18.461], [1.693, 6.522, 18.497], [-4.982, 6.534, 18.403], [-2.302, 5.187, 18.422], [0.361, 3.857, 18.424], [-6.324, 3.845, 18.401], [-3.642, 2.505, 18.423], [-0.984, 1.176, 18.434]]}, "structure_relaxed_in_r2scan": {"lattice_angstrom": [[4.01, 8.019, 0.0], [-8.019, 4.01, 0.0], [4.153, 0.644, 35.051]], "species": ["Ga", "Ga", "Ga", "Ga", "Ga", "Ga", "Ga", "Ga", "Ga", "Ru", "Ru", "Ru", "Ru", "Ru", "Ru", "Ru", "Ru", "Ru", "Ga", "Ga", "Ga", "Ga", "Ga", "Ga", "Ga", "Ga", "Ga", "Ru", "Ga", "Ga", "Ga", "Ga", "Ga", "As", "As", "As", "As", "As", "Ga", "Ga", "Ga", "Ga", "Ga", "As", "As", "As", "As", "As", "Ga", "Ga", "Ga", "Ga", "Ga", "As", "As", "As", "As", "As", "Ga", "Ga", "Ga", "Ga", "Ga", "As", "As", "As", "As", "As", "Ga", "Ga", "Ga", "Ga", "Ga", "As", "As", "As", "As", "As", "Ga", "Ga", "Ga", "Ga", "Ga", "As", "As", "As", "As", "As", "Ga", "Ga", "Ga", "Ga", "Ga", "As", "As", "As", "As", "As", "Ga", "Ga", "Ga", "Ga", "Ga", "Ga", "Ga", "Ga", "Ga", "Ga", "Ga", "Ru", "Ru", "Ru", "Ru", "Ru", "Ru", "Ru", "Ru", "Ru", "Ga", "Ga", "Ga", "Ga", "Ga", "Ga", "Ga", "Ga", "Ga", "Ru", "Ru", "Ru", "Ru", "Ru", "Ru", "Ru", "Ru", "Ru", "Ga", "Ga", "Ga", "Ga", "Ga", "Ga", "Ga", "Ga", "Ga", "Ru", "Ru", "Ru", "Ru", "Ru", "Ru", "Ru", "Ru", "Ru"], "cartesian_positions_angstrom": [[3.554, 7.888, -15.142], [0.857, 9.244, -15.134], [2.206, 5.194, -15.106], [0.898, 2.545, -15.108], [-0.496, 6.539, -15.08], [-1.8, 10.543, -15.096], [-4.451, 5.242, -15.045], [-1.819, 3.906, -15.07], [-3.144, 7.872, -15.042], [1.543, 7.236, -13.687], [-1.107, 1.87, -13.674], [0.209, 4.546, -13.635], [-6.481, 4.519, -13.607], [-3.824, 3.192, -13.598], [-3.839, 9.939, -13.607], [-1.11, 8.541, -13.574], [-5.188, 7.23, -13.475], [-2.429, 5.846, -13.272], [-3.159, 7.97, -12.251], [-4.542, 5.165, -12.216], [0.933, 9.187, -12.201], [-0.313, 6.556, -12.128], [-1.765, 3.752, -12.11], [0.814, 2.539, -12.119], [2.201, 5.289, -12.129], [3.534, 7.936, -12.113], [-1.861, 10.521, -12.106], [-1.162, 1.815, -10.592], [1.55, 5.952, -9.86], [-1.327, 6.078, -9.871], [-1.799, 10.137, -9.711], [-3.382, 2.023, -9.669], [-6.938, 5.993, -9.57], [-1.864, 3.948, -8.718], [2.13, 8.056, -8.703], [-2.088, 8.006, -8.54], [1.946, 3.982, -8.438], [-6.033, 4.093, -8.358], [0.025, 8.082, -7.198], [-3.91, 4.066, -7.142], [-4.045, 7.979, -7.071], [3.962, 7.99, -7.023], [-0.029, 4.009, -7.021], [-3.993, 2.035, -5.712], [-3.989, 6.008, -5.651], [-4.02, 9.989, -5.658], [-0.026, 1.995, -5.638], [0.001, 6.07, -5.699], [2.005, 6.015, -4.253], [-2.005, 2.005, -4.253], [-2.005, 6.015, -4.253], [-2.005, 10.024, -4.253], [-6.015, 6.015, -4.253], [2.005, 8.019, -2.835], [-2.005, 4.01, -2.835], [-2.005, 8.019, -2.835], [-6.015, 4.01, -2.835], [2.005, 4.01, -2.835], [-4.01, 8.019, -1.418], [4.01, 8.019, -1.418], [0.0, 4.01, -1.418], [0.0, 8.019, -1.418], [-4.01, 4.01, -1.418], [-4.01, 10.024, 0.0], [0.0, 2.005, 0.0], [0.0, 6.015, 0.0], [-4.01, 2.005, 0.0], [-4.01, 6.015, 0.0], [-2.005, 6.015, 1.418], [-2.005, 10.024, 1.418], [-6.015, 6.015, 1.418], [2.005, 6.015, 1.418], [-2.005, 2.005, 1.418], [-2.005, 8.019, 2.835], [-6.015, 4.01, 2.835], [2.005, 4.01, 2.835], [2.005, 8.019, 2.835], [-2.005, 4.01, 2.835], [0.0, 4.01, 4.253], [0.0, 8.019, 4.253], [-4.01, 4.01, 4.253], [-4.01, 8.019, 4.253], [0.0, 0.0, 4.253], [-0.015, 6.014, 5.678], [-4.04, 1.991, 5.728], [-4.055, 6.002, 5.604], [-3.925, 10.064, 5.653], [0.051, 1.995, 5.676], [2.072, 6.066, 6.998], [-1.965, 1.93, 7.057], [-2.108, 5.961, 7.027], [-5.956, 5.992, 7.138], [-2.024, 10.153, 7.268], [-5.705, 8.115, 8.386], [-2.137, 3.896, 8.442], [-2.259, 7.943, 8.5], [2.249, 7.989, 8.601], [-5.933, 4.224, 8.814], [0.107, 4.294, 9.296], [-0.036, 7.148, 8.984], [-4.398, 4.464, 10.885], [-2.942, 7.268, 10.915], [-5.548, 8.472, 10.887], [-1.835, 3.219, 10.927], [-6.971, 5.642, 10.94], [-4.407, 11.252, 11.037], [1.068, 8.532, 11.099], [-1.659, 9.891, 11.141], [-0.363, 5.948, 11.111], [0.337, 3.78, 12.007], [-4.971, 6.473, 12.309], [-3.675, 9.234, 12.318], [-3.691, 2.544, 12.386], [-2.388, 5.234, 12.405], [-0.99, 1.215, 12.442], [-0.96, 7.881, 12.501], [1.69, 6.457, 12.522], [-6.373, 3.833, 12.628], [-5.677, 8.459, 13.877], [-1.647, 3.239, 13.886], [-3.02, 7.218, 13.913], [-0.346, 5.802, 13.908], [-4.322, 4.532, 13.954], [-6.986, 5.931, 13.903], [1.033, 8.53, 13.967], [-4.371, 11.199, 13.991], [-1.667, 9.841, 14.003], [-3.691, 9.186, 15.431], [-1.001, 7.844, 15.456], [1.658, 6.501, 15.467], [-5.0, 6.535, 15.434], [-2.318, 5.19, 15.446], [0.344, 3.861, 15.402], [-6.334, 3.866, 15.489], [-3.649, 2.516, 15.435], [-0.976, 1.21, 15.433], [-4.36, 11.207, 16.944], [-1.66, 9.849, 16.941], [1.02, 8.52, 16.936], [-5.68, 8.534, 16.956], [-2.99, 7.194, 16.956], [-0.326, 5.863, 16.964], [-7.007, 5.879, 16.953], [-4.317, 4.525, 16.954], [-1.656, 3.191, 16.946], [-3.675, 9.205, 18.434], [-0.973, 7.861, 18.479], [1.672, 6.54, 18.516], [-4.999, 6.539, 18.446], [-2.313, 5.19, 18.461], [0.343, 3.877, 18.453], [-6.35, 3.846, 18.425], [-3.659, 2.496, 18.439], [-1.005, 1.178, 18.45]]}}, {"contact_face": "(110)", "contact_strains_percent": [0.3, -5.4], "area_angstrom2": 48.2, "formula": "As21Ga54Ru25", "electron_barrier_eV": 0.55, "hole_barrier_eV": 0.67, "interface_energy_J_per_m2": 0.89, "rough_electron_barriers_at_the_semiconductors_upper_and_lower_faces_from_the_field_in_its_middle_eV": [0.41, 0.69], "k_mesh": [6, 4, 1], "largest_force_eV_per_angstrom": 0.082, "relaxation_settled": true, "thickest_mixed_layer_angstrom": 0.0, "contact_atoms": 53, "contact_atoms_over_3.6_angstrom_from_the_semiconductors": 40, "structure_from_the_learned_potential": {"lattice_angstrom": [[4.01, 4.01, 0.0], [-8.019, 4.01, 0.0], [-1.983, 1.897, 37.434]], "species": ["Ru", "Ga", "Ga", "Ru", "Ru", "Ga", "Ga", "Ru", "Ga", "Ga", "Ru", "Ga", "Ga", "Ru", "Ga", "Ga", "Ga", "Ga", "As", "As", "As", "Ga", "Ga", "Ga", "As", "As", "As", "Ga", "Ga", "Ga", "As", "As", "As", "Ga", "Ga", "Ga", "As", "As", "As", "Ga", "Ga", "Ga", "As", "As", "As", "Ga", "Ga", "Ga", "As", "As", "As", "Ga", "Ga", "Ga", "As", "As", "As", "Ga", "Ga", "Ga", "Ga", "Ru", "Ga", "Ga", "Ru", "Ru", "Ga", "Ga", "Ga", "Ga", "Ru", "Ru", "Ru", "Ga", "Ru", "Ga", "Ru", "Ga", "Ru", "Ga", "Ru", "Ga", "Ru", "Ga", "Ru", "Ga", "Ru", "Ga", "Ru", "Ga", "Ru", "Ga", "Ru", "Ga", "Ru", "Ga", "Ru", "Ga", "Ru", "Ga"], "cartesian_positions_angstrom": [[-4.528, 2.594, -14.408], [-2.018, 2.126, -14.323], [-0.053, 4.085, -14.315], [-2.575, 4.631, -14.353], [0.455, 1.581, -14.342], [-5.064, 5.091, -14.28], [-3.028, 7.128, -14.264], [2.472, 3.6, -14.281], [-1.518, 5.664, -12.29], [1.529, 2.458, -12.282], [0.921, 5.214, -12.167], [-3.592, 3.628, -12.197], [-0.521, 0.57, -12.164], [-3.966, 6.06, -12.002], [-0.058, 3.618, -10.62], [-2.051, 1.948, -10.083], [-5.479, 5.994, -9.97], [-2.671, 6.086, -9.921], [-2.046, 4.032, -8.582], [-6.015, 4.026, -8.566], [2.054, 4.003, -8.518], [-0.006, 4.009, -7.124], [-4.043, 3.967, -7.089], [-7.995, 4.041, -7.067], [-4.002, 6.005, -5.689], [-0.005, 2.025, -5.67], [-4.008, 1.982, -5.675], [-2.005, 2.005, -4.253], [-2.005, 6.015, -4.253], [-6.015, 6.015, -4.253], [-2.005, 4.01, -2.835], [-6.015, 4.01, -2.835], [2.005, 4.01, -2.835], [0.0, 0.0, -1.418], [0.0, 4.01, -1.418], [-4.01, 4.01, -1.418], [0.0, 2.005, 0.0], [0.0, 6.015, 0.0], [-4.01, 6.015, 0.0], [-2.005, 6.015, 1.418], [2.005, 2.005, 1.418], [-2.005, 2.005, 1.418], [-6.015, 4.01, 2.835], [2.005, 4.01, 2.835], [-2.005, 4.01, 2.835], [0.0, 4.01, 4.253], [-4.01, 4.01, 4.253], [0.0, 0.0, 4.253], [-0.02, 6.019, 5.68], [-3.991, 6.009, 5.68], [-0.0, 2.004, 5.688], [2.032, 2.05, 7.073], [-2.034, 1.965, 7.074], [-2.005, 6.016, 7.121], [-1.99, 3.956, 8.574], [-6.031, 4.064, 8.577], [2.0, 4.011, 8.591], [-0.07, 0.644, 9.98], [0.064, 3.376, 9.987], [-4.013, 4.005, 10.142], [-2.027, 6.018, 10.318], [-0.019, 2.004, 12.045], [-2.462, 2.463, 12.242], [-5.597, 5.543, 12.24], [-4.889, 2.906, 12.247], [-3.165, 5.111, 12.247], [-3.566, 7.545, 12.327], [-0.492, 4.481, 12.329], [-1.035, 0.983, 14.336], [0.995, 3.017, 14.336], [-1.51, 3.484, 14.396], [-6.548, 4.523, 14.396], [-4.542, 6.511, 14.465], [-2.024, 6.009, 14.42], [0.493, 5.507, 14.471], [-4.028, 4.004, 14.441], [-5.038, 3.004, 16.588], [-0.522, 4.495, 16.593], [-0.019, 1.998, 16.566], [-3.527, 7.518, 16.588], [-3.018, 4.999, 16.585], [-2.517, 2.5, 16.61], [1.985, 4.003, 16.56], [-5.541, 5.504, 16.604], [-6.539, 4.503, 18.753], [-2.025, 6.004, 18.761], [-1.519, 3.5, 18.762], [-1.023, 0.995, 18.751], [-4.527, 6.509, 18.754], [-4.026, 4.002, 18.76], [0.482, 5.501, 18.761], [0.984, 2.998, 18.752], [-0.022, 1.996, 20.948], [-3.531, 7.505, 20.909], [-3.022, 5.001, 20.948], [-2.534, 2.484, 20.917], [1.98, 4.006, 20.932], [-5.527, 5.507, 20.892], [-5.022, 2.988, 20.917], [-0.512, 4.505, 20.936]]}, "structure_relaxed_in_r2scan": {"lattice_angstrom": [[4.01, 4.01, 0.0], [-8.019, 4.01, 0.0], [-1.978, 1.902, 37.42]], "species": ["Ru", "Ga", "Ga", "Ru", "Ru", "Ga", "Ga", "Ru", "Ga", "Ga", "Ru", "Ga", "Ga", "Ru", "Ga", "Ga", "Ga", "Ga", "As", "As", "As", "Ga", "Ga", "Ga", "As", "As", "As", "Ga", "Ga", "Ga", "As", "As", "As", "Ga", "Ga", "Ga", "As", "As", "As", "Ga", "Ga", "Ga", "As", "As", "As", "Ga", "Ga", "Ga", "As", "As", "As", "Ga", "Ga", "Ga", "As", "As", "As", "Ga", "Ga", "Ga", "Ga", "Ru", "Ga", "Ga", "Ru", "Ru", "Ga", "Ga", "Ga", "Ga", "Ru", "Ru", "Ru", "Ga", "Ru", "Ga", "Ru", "Ga", "Ru", "Ga", "Ru", "Ga", "Ru", "Ga", "Ru", "Ga", "Ru", "Ga", "Ru", "Ga", "Ru", "Ga", "Ru", "Ga", "Ru", "Ga", "Ru", "Ga", "Ru", "Ga"], "cartesian_positions_angstrom": [[-4.54, 2.597, -14.419], [-2.024, 2.121, -14.326], [-0.052, 4.084, -14.298], [-2.584, 4.612, -14.332], [0.443, 1.566, -14.383], [-5.063, 5.096, -14.256], [-3.031, 7.112, -14.251], [2.47, 3.602, -14.272], [-1.516, 5.66, -12.293], [1.512, 2.431, -12.3], [0.944, 5.218, -12.177], [-3.621, 3.634, -12.17], [-0.506, 0.572, -12.143], [-3.973, 6.086, -11.979], [-0.106, 3.609, -10.704], [-2.038, 1.945, -10.066], [-5.485, 6.014, -9.958], [-2.628, 6.079, -9.912], [-2.062, 4.025, -8.555], [-6.005, 4.034, -8.545], [2.071, 4.02, -8.488], [-0.005, 4.02, -7.135], [-4.042, 3.986, -7.07], [-7.98, 4.041, -7.054], [-4.003, 6.016, -5.666], [0.0, 2.036, -5.666], [-4.011, 1.988, -5.668], [-2.005, 2.005, -4.253], [-2.005, 6.015, -4.253], [-6.015, 6.015, -4.253], [-2.005, 4.01, -2.835], [-6.015, 4.01, -2.835], [2.005, 4.01, -2.835], [0.0, 0.0, -1.418], [0.0, 4.01, -1.418], [-4.01, 4.01, -1.418], [0.0, 2.005, 0.0], [0.0, 6.015, 0.0], [-4.01, 6.015, 0.0], [-2.005, 6.015, 1.418], [2.005, 2.005, 1.418], [-2.005, 2.005, 1.418], [-6.015, 4.01, 2.835], [2.005, 4.01, 2.835], [-2.005, 4.01, 2.835], [0.0, 4.01, 4.253], [-4.01, 4.01, 4.253], [0.0, 0.0, 4.253], [-0.02, 6.014, 5.677], [-3.994, 6.015, 5.676], [-0.003, 2.004, 5.663], [2.014, 2.054, 7.061], [-2.019, 1.956, 7.063], [-2.007, 6.014, 7.129], [-2.006, 3.935, 8.552], [-6.023, 4.083, 8.551], [1.998, 4.008, 8.572], [-0.079, 0.603, 9.996], [0.063, 3.406, 10.0], [-4.017, 4.007, 10.137], [-2.028, 6.019, 10.35], [-0.016, 2.004, 12.039], [-2.464, 2.462, 12.23], [-5.589, 5.551, 12.23], [-4.885, 2.91, 12.25], [-3.165, 5.106, 12.255], [-3.596, 7.531, 12.337], [-0.46, 4.495, 12.341], [-1.032, 0.979, 14.329], [0.997, 3.02, 14.327], [-1.502, 3.469, 14.38], [-6.554, 4.539, 14.372], [-4.548, 6.516, 14.501], [-2.021, 6.012, 14.403], [0.503, 5.502, 14.512], [-4.027, 4.005, 14.43], [-5.041, 3.004, 16.595], [-0.528, 4.491, 16.593], [-0.016, 1.999, 16.559], [-3.521, 7.524, 16.58], [-3.015, 5.003, 16.59], [-2.513, 2.51, 16.615], [1.985, 4.004, 16.568], [-5.542, 5.497, 16.6], [-6.538, 4.498, 18.747], [-2.025, 6.004, 18.756], [-1.515, 3.503, 18.772], [-1.02, 1.001, 18.75], [-4.528, 6.515, 18.746], [-4.023, 4.005, 18.754], [0.479, 5.5, 18.76], [0.983, 2.994, 18.751], [-0.016, 1.996, 20.953], [-3.537, 7.504, 20.912], [-3.022, 5.013, 20.938], [-2.538, 2.484, 20.91], [1.98, 4.007, 20.919], [-5.523, 5.509, 20.885], [-5.021, 2.99, 20.906], [-0.509, 4.511, 20.944]]}}, {"contact_face": "(110)", "contact_strains_percent": [5.7, -0.3], "area_angstrom2": 80.4, "formula": "As35Ga84Ru40", "electron_barrier_eV": 0.85, "hole_barrier_eV": 0.37, "interface_energy_J_per_m2": 1.06, "k_mesh": [4, 4, 1], "largest_force_eV_per_angstrom": 0.102, "relaxation_settled": true, "thickest_mixed_layer_angstrom": 0.2, "contact_atoms": 82, "contact_atoms_over_3.6_angstrom_from_the_semiconductors": 52, "structure_from_the_learned_potential": {"lattice_angstrom": [[4.01, 8.019, 0.0], [-8.019, 4.01, 0.0], [-1.692, 2.895, 36.822]], "species": ["Ga", "Ga", "Ga", "Ga", "Ru", "Ru", "Ru", "Ga", "Ru", "Ga", "Ru", "Ru", "Ru", "Ga", "Ga", "Ga", "Ru", "Ga", "Ru", "Ga", "Ga", "Ru", "Ga", "Ru", "Ga", "Ga", "Ga", "Ga", "Ga", "As", "As", "As", "As", "As", "Ga", "Ga", "Ga", "Ga", "Ga", "As", "As", "As", "As", "As", "Ga", "Ga", "Ga", "Ga", "Ga", "As", "As", "As", "As", "As", "Ga", "Ga", "Ga", "Ga", "Ga", "As", "As", "As", "As", "As", "Ga", "Ga", "Ga", "Ga", "Ga", "As", "As", "As", "As", "As", "Ga", "Ga", "Ga", "Ga", "Ga", "As", "As", "As", "As", "As", "Ga", "Ga", "Ga", "Ga", "Ga", "As", "As", "As", "As", "As", "Ga", "Ga", "Ga", "Ga", "Ga", "Ru", "Ga", "Ga", "Ga", "Ga", "Ga", "Ga", "Ga", "Ru", "Ru", "Ru", "Ru", "Ru", "Ru", "Ga", "Ru", "Ru", "Ru", "Ru", "Ga", "Ga", "Ga", "Ga", "Ga", "Ru", "Ga", "Ru", "Ga", "Ru", "Ga", "Ru", "Ga", "Ru", "Ga", "Ru", "Ga", "Ru", "Ga", "Ru", "Ga", "Ru", "Ga", "Ru", "Ga", "Ru", "Ga", "Ru", "Ga", "Ru", "Ga", "Ru", "Ga", "Ru", "Ga", "Ru", "Ga", "Ru", "Ga", "Ru", "Ga"], "cartesian_positions_angstrom": [[-3.625, 11.78, -14.293], [-3.065, 6.435, -14.231], [1.66, 9.17, -14.249], [-0.227, 5.134, -14.199], [-0.616, 7.877, -14.22], [-2.681, 3.733, -14.22], [-3.363, 9.07, -14.188], [-5.645, 7.765, -14.104], [-5.37, 5.047, -14.193], [-1.024, 10.459, -14.121], [0.006, 2.471, -14.149], [2.096, 6.57, -14.061], [-1.685, 5.83, -12.293], [-2.017, 8.432, -12.168], [-6.644, 5.862, -12.16], [-4.032, 4.303, -12.135], [-2.59, 11.178, -12.038], [-1.305, 3.341, -12.108], [1.063, 4.566, -12.041], [3.027, 8.392, -12.057], [0.469, 7.106, -12.058], [0.474, 9.755, -11.97], [-4.574, 9.511, -11.998], [-4.281, 6.857, -11.931], [-1.376, 10.03, -10.1], [-2.475, 6.167, -10.022], [1.634, 5.798, -9.93], [-5.414, 6.224, -9.849], [-2.494, 1.959, -9.809], [-5.934, 4.052, -8.697], [-2.057, 4.052, -8.553], [1.993, 7.904, -8.566], [-1.975, 8.097, -8.533], [1.994, 4.005, -8.339], [-7.97, 3.986, -7.205], [-4.017, 4.008, -7.091], [-0.004, 7.972, -7.085], [-0.091, 3.978, -7.055], [-3.938, 8.098, -7.038], [-4.014, 1.989, -5.681], [-4.004, 6.03, -5.679], [-3.989, 10.085, -5.66], [-0.012, 1.952, -5.701], [-0.01, 5.99, -5.655], [2.005, 6.015, -4.253], [-2.005, 2.005, -4.253], [-2.005, 6.015, -4.253], [-2.005, 10.024, -4.253], [-6.015, 6.015, -4.253], [2.005, 8.019, -2.835], [-2.005, 4.01, -2.835], [-2.005, 8.019, -2.835], [-6.015, 4.01, -2.835], [2.005, 4.01, -2.835], [-4.01, 8.019, -1.418], [4.01, 8.019, -1.418], [0.0, 4.01, -1.418], [0.0, 8.019, -1.418], [-4.01, 4.01, -1.418], [-4.01, 10.024, 0.0], [0.0, 2.005, 0.0], [0.0, 6.015, 0.0], [-4.01, 2.005, 0.0], [-4.01, 6.015, 0.0], [-2.005, 6.015, 1.418], [-2.005, 10.024, 1.418], [-6.015, 6.015, 1.418], [2.005, 6.015, 1.418], [-2.005, 2.005, 1.418], [-2.005, 8.019, 2.835], [-6.015, 4.01, 2.835], [2.005, 4.01, 2.835], [2.005, 8.019, 2.835], [-2.005, 4.01, 2.835], [0.0, 4.01, 4.253], [0.0, 8.019, 4.253], [-4.01, 4.01, 4.253], [-4.01, 8.019, 4.253], [0.0, 0.0, 4.253], [0.001, 6.013, 5.676], [-4.03, 2.011, 5.664], [-3.992, 6.007, 5.664], [-4.013, 10.024, 5.676], [-0.002, 2.004, 5.697], [2.003, 6.017, 7.094], [-2.012, 10.052, 7.098], [-5.972, 6.017, 7.09], [-2.001, 5.991, 7.099], [-2.051, 2.01, 7.092], [-2.007, 8.021, 8.486], [1.979, 4.012, 8.531], [2.022, 8.02, 8.53], [-5.994, 4.036, 8.573], [-2.035, 3.986, 8.578], [-0.004, 7.741, 9.917], [-4.012, 8.296, 9.915], [0.016, 0.625, 9.902], [-0.023, 3.39, 9.905], [-4.018, 4.011, 10.131], [-0.004, 2.003, 11.98], [2.005, 6.017, 12.124], [1.651, 8.954, 12.172], [-5.669, 7.081, 12.176], [-3.486, 11.429, 12.194], [-0.525, 4.609, 12.198], [-2.918, 6.208, 12.217], [-1.098, 9.829, 12.218], [-0.316, 7.213, 12.215], [-3.697, 8.822, 12.214], [-5.209, 4.599, 12.273], [-2.81, 3.418, 12.27], [2.98, 7.99, 14.208], [1.022, 4.022, 14.212], [-2.009, 8.017, 14.262], [-2.36, 10.641, 14.315], [-1.654, 5.391, 14.314], [0.315, 9.34, 14.331], [-4.327, 6.692, 14.334], [-6.708, 5.34, 14.248], [-1.322, 2.672, 14.246], [-4.008, 4.005, 14.367], [0.667, 6.685, 14.452], [-4.68, 9.34, 14.45], [-3.308, 8.664, 16.44], [-0.998, 10.037, 16.407], [-5.368, 4.678, 16.372], [-3.01, 6.0, 16.406], [2.005, 6.002, 16.434], [-3.692, 11.361, 16.376], [-0.012, 1.994, 16.329], [-5.699, 7.349, 16.377], [-0.703, 7.377, 16.432], [1.68, 8.681, 16.377], [-2.65, 3.337, 16.383], [-0.322, 4.668, 16.37], [-4.35, 6.682, 18.469], [-1.998, 8.018, 18.534], [-2.338, 10.686, 18.479], [-4.015, 4.014, 18.455], [0.986, 3.983, 18.46], [-4.669, 9.343, 18.507], [3.0, 8.015, 18.461], [-6.698, 5.341, 18.429], [-1.66, 5.354, 18.474], [0.656, 6.686, 18.48], [0.339, 9.36, 18.48], [-1.33, 2.665, 18.466], [-5.381, 4.69, 20.515], [-3.003, 6.019, 20.54], [-3.327, 8.684, 20.6], [-0.968, 10.019, 20.578], [0.014, 1.949, 20.526], [-5.691, 7.354, 20.538], [1.972, 6.001, 20.561], [-3.698, 11.336, 20.541], [-2.673, 3.368, 20.543], [-0.344, 4.669, 20.556], [-0.63, 7.357, 20.597], [1.656, 8.702, 20.57]]}, "structure_relaxed_in_r2scan": {"lattice_angstrom": [[4.01, 8.019, 0.0], [-8.019, 4.01, 0.0], [-1.686, 2.881, 36.847]], "species": ["Ga", "Ga", "Ga", "Ga", "Ru", "Ru", "Ru", "Ga", "Ru", "Ga", "Ru", "Ru", "Ru", "Ga", "Ga", "Ga", "Ru", "Ga", "Ru", "Ga", "Ga", "Ru", "Ga", "Ru", "Ga", "Ga", "Ga", "Ga", "Ga", "As", "As", "As", "As", "As", "Ga", "Ga", "Ga", "Ga", "Ga", "As", "As", "As", "As", "As", "Ga", "Ga", "Ga", "Ga", "Ga", "As", "As", "As", "As", "As", "Ga", "Ga", "Ga", "Ga", "Ga", "As", "As", "As", "As", "As", "Ga", "Ga", "Ga", "Ga", "Ga", "As", "As", "As", "As", "As", "Ga", "Ga", "Ga", "Ga", "Ga", "As", "As", "As", "As", "As", "Ga", "Ga", "Ga", "Ga", "Ga", "As", "As", "As", "As", "As", "Ga", "Ga", "Ga", "Ga", "Ga", "Ru", "Ga", "Ga", "Ga", "Ga", "Ga", "Ga", "Ga", "Ru", "Ru", "Ru", "Ru", "Ru", "Ru", "Ga", "Ru", "Ru", "Ru", "Ru", "Ga", "Ga", "Ga", "Ga", "Ga", "Ru", "Ga", "Ru", "Ga", "Ru", "Ga", "Ru", "Ga", "Ru", "Ga", "Ru", "Ga", "Ru", "Ga", "Ru", "Ga", "Ru", "Ga", "Ru", "Ga", "Ru", "Ga", "Ru", "Ga", "Ru", "Ga", "Ru", "Ga", "Ru", "Ga", "Ru", "Ga", "Ru", "Ga", "Ru", "Ga"], "cartesian_positions_angstrom": [[-3.64, 11.79, -14.29], [-3.103, 6.423, -14.25], [1.663, 9.186, -14.248], [-0.226, 5.153, -14.198], [-0.591, 7.898, -14.216], [-2.684, 3.718, -14.21], [-3.404, 9.052, -14.2], [-5.652, 7.761, -14.104], [-5.401, 5.038, -14.198], [-1.028, 10.458, -14.111], [0.016, 2.504, -14.184], [2.107, 6.622, -14.051], [-1.719, 5.847, -12.318], [-2.024, 8.435, -12.177], [-6.67, 5.859, -12.16], [-4.044, 4.286, -12.129], [-2.584, 11.149, -12.066], [-1.288, 3.347, -12.109], [1.068, 4.577, -12.046], [2.999, 8.323, -11.998], [0.451, 7.094, -12.032], [0.493, 9.761, -11.974], [-4.559, 9.477, -11.975], [-4.293, 6.814, -11.915], [-1.394, 10.035, -10.096], [-2.466, 6.158, -10.014], [1.674, 5.81, -9.932], [-5.427, 6.221, -9.829], [-2.473, 1.978, -9.808], [-5.929, 4.047, -8.666], [-2.052, 4.074, -8.543], [2.003, 7.919, -8.561], [-1.974, 8.095, -8.535], [1.988, 4.02, -8.322], [-7.965, 3.986, -7.198], [-4.009, 4.006, -7.076], [-0.001, 7.975, -7.084], [-0.092, 3.988, -7.043], [-3.934, 8.099, -7.038], [-4.009, 1.986, -5.674], [-4.004, 6.035, -5.674], [-3.991, 10.084, -5.656], [-0.012, 1.955, -5.696], [-0.009, 5.998, -5.648], [2.005, 6.015, -4.253], [-2.005, 2.005, -4.253], [-2.005, 6.015, -4.253], [-2.005, 10.024, -4.253], [-6.015, 6.015, -4.253], [2.005, 8.019, -2.835], [-2.005, 4.01, -2.835], [-2.005, 8.019, -2.835], [-6.015, 4.01, -2.835], [2.005, 4.01, -2.835], [-4.01, 8.019, -1.418], [4.01, 8.019, -1.418], [0.0, 4.01, -1.418], [0.0, 8.019, -1.418], [-4.01, 4.01, -1.418], [-4.01, 10.024, 0.0], [0.0, 2.005, 0.0], [0.0, 6.015, 0.0], [-4.01, 2.005, 0.0], [-4.01, 6.015, 0.0], [-2.005, 6.015, 1.418], [-2.005, 10.024, 1.418], [-6.015, 6.015, 1.418], [2.005, 6.015, 1.418], [-2.005, 2.005, 1.418], [-2.005, 8.019, 2.835], [-6.015, 4.01, 2.835], [2.005, 4.01, 2.835], [2.005, 8.019, 2.835], [-2.005, 4.01, 2.835], [0.0, 4.01, 4.253], [0.0, 8.019, 4.253], [-4.01, 4.01, 4.253], [-4.01, 8.019, 4.253], [0.0, 0.0, 4.253], [0.008, 6.015, 5.671], [-4.027, 2.009, 5.655], [-3.995, 6.011, 5.655], [-4.021, 10.024, 5.671], [-0.002, 2.005, 5.686], [2.003, 6.015, 7.098], [-2.014, 10.049, 7.072], [-5.98, 6.013, 7.074], [-2.0, 5.992, 7.073], [-2.044, 2.009, 7.077], [-2.007, 8.021, 8.46], [1.993, 4.004, 8.524], [2.011, 8.025, 8.524], [-6.001, 4.028, 8.53], [-2.026, 3.995, 8.534], [-0.022, 7.752, 9.916], [-3.994, 8.291, 9.913], [0.011, 0.585, 9.899], [-0.019, 3.424, 9.9], [-4.016, 4.019, 10.059], [-0.005, 2.008, 11.954], [2.002, 6.011, 12.126], [1.654, 8.983, 12.144], [-5.665, 7.056, 12.146], [-3.456, 11.439, 12.189], [-0.544, 4.604, 12.198], [-2.894, 6.259, 12.228], [-1.108, 9.79, 12.23], [-0.291, 7.203, 12.223], [-3.723, 8.846, 12.217], [-5.132, 4.57, 12.306], [-2.878, 3.452, 12.298], [2.988, 7.996, 14.202], [1.011, 4.015, 14.212], [-2.008, 8.022, 14.245], [-2.366, 10.65, 14.324], [-1.644, 5.396, 14.325], [0.351, 9.35, 14.334], [-4.358, 6.689, 14.331], [-6.699, 5.339, 14.227], [-1.331, 2.68, 14.232], [-4.001, 4.005, 14.438], [0.674, 6.685, 14.458], [-4.684, 9.337, 14.458], [-3.303, 8.667, 16.429], [-0.988, 10.04, 16.405], [-5.387, 4.686, 16.398], [-3.017, 5.999, 16.403], [2.008, 5.996, 16.438], [-3.693, 11.364, 16.382], [-0.019, 1.984, 16.328], [-5.705, 7.343, 16.382], [-0.701, 7.389, 16.418], [1.681, 8.682, 16.388], [-2.636, 3.334, 16.42], [-0.322, 4.662, 16.377], [-4.347, 6.688, 18.475], [-1.995, 8.022, 18.539], [-2.332, 10.687, 18.488], [-4.019, 4.025, 18.476], [0.977, 3.965, 18.465], [-4.662, 9.335, 18.52], [2.997, 8.009, 18.469], [-6.708, 5.342, 18.444], [-1.656, 5.372, 18.482], [0.647, 6.69, 18.487], [0.34, 9.366, 18.503], [-1.32, 2.658, 18.483], [-5.395, 4.696, 20.549], [-3.008, 6.038, 20.551], [-3.324, 8.683, 20.62], [-0.964, 10.025, 20.598], [0.011, 1.925, 20.557], [-5.688, 7.355, 20.562], [1.965, 5.996, 20.56], [-3.698, 11.317, 20.563], [-2.663, 3.398, 20.569], [-0.33, 4.673, 20.56], [-0.618, 7.377, 20.605], [1.654, 8.701, 20.589]]}}], "notes_on_the_results": {"notes": ["the search could add or remove atoms at the chemical potentials given, as if from a reservoir, and the interface energy includes what that gained; had the two crystals been their only source, with pure elements left over, the same cells would give 1.20 J/m², or less if those elements reacted in turn", "the calculated gap is 0.2 to 0.4 eV narrower than the measured one"]}, "run_times": ["structure search with the learned potential PET-MAD, 6 runs (100 to 210 atoms): 640 to 910 s each on 16 vCPUs (AMD EPYC).", "r²SCAN relaxation in our DFT code (210 atoms): 232 s on 60 vCPUs (AMD EPYC).", "r²SCAN single point in our DFT code (210 atoms): 579 s on 60 vCPUs (AMD EPYC).", "r²SCAN relaxation in our DFT code, 3 runs (100 to 159 atoms): 175 to 297 s each on 16 vCPUs (AMD EPYC).", "r²SCAN single point in our DFT code, 2 runs (154 to 159 atoms): 164 to 186 s each on 60 vCPUs (AMD EPYC).", "r²SCAN single point in our DFT code (100 atoms): 185 s on 16 vCPUs (AMD EPYC)."]}